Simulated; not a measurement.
{"formula": "AgIn2AsS2", "space_group": "I-4m2", "property": "Pockels effect", "method": {"name": "r²SCAN perturbation theory for χ⁽²⁾, the Raman tensors and the Born charges, and r²SCAN+rVV10 finite displacements for the vibrations at Γ, in a clamped cell at 0 K and at low optical frequency", "program": "The DFT code, with our own scripts for combining those by Veithen, Gonze and Ghosez's formula", "known_error": "The error of these figures isn't known, since our tests against measurement counted no such run."}, "notes": ["The remaining notes are on the crystal's structure and ground state.", "r²SCAN+rVV10 puts Cu's and Ag's filled d levels too high, so such a compound's gap is typically 0.6 to 1.1 eV too narrow, and can close."], "caution": "Some of these results are doubtful; see the notes after them.", "structure": {"cell": {"a": 4.153, "c": 17.762}, "sites": [["Ag", "2a", 0, 0, 0], ["In", "4e", 0, 0, 0.3378], ["As", "2c", 0, 0.5, 0.25], ["S", "4f", 0, 0.5, 0.5826]], "relaxed_in": "r²SCAN+rVV10", "starting_structure": "a calculated one, made by putting other elements into a structure from the Materials Project or the Crystallography Open Database and relaxing it with the learned potential PET-OMat"}, "values": {"largest_r_pm_per_V": null, "largest_n3r_pm_per_V": null, "largest_n3r_over_the_permittivity_along_the_field_pm_per_V": null}, "ground_state": {"method": "r²SCAN+rVV10", "program": "dft", "energy_above_hull_meV_per_atom": 54, "magnetic_order": "none"}, "notes_on_the_results": {"notes": ["This run failed a check, so its figures are only in these notes, as calculated, and aren't given as values. In r²SCAN+rVV10 the gap is only 0.24 eV, under our limit of 0.3 eV, below which a response of third order may be far off. In r²SCAN+rVV10 the least direct gap is only 0.24 eV, under our limit of 0.7 eV, below which a response of third order depends strongly on the gap, and may not be converged. In r²SCAN+rVV10 the least direct gap is only 0.24 eV, under our limit of 0.3 eV, below which the response to a field may not be converged.", "The electrons' response keeps r²SCAN's own gap, which is about 0.3 eV on its k-mesh, though a mesh can miss the band edges. The cell is clamped, as above its acoustic resonances, so the part that a piezoelectric strain adds is left out.", "r in pm/V, with its electrons' and its ions' parts in brackets, and x, y and z along a, b and c: r₁₃ = −1.18 (+0.81, −1.99), r₅₁ = −0.05 (+0.92, −0.96), and symmetry gives the rest.", "The largest coefficient for any polarisation of the light and direction of the field is 1.18 pm/V, for light polarised along a and a field along c. The clamped permittivity along that field is 10.9.", "Of that coefficient, taken as positive, the electrons give −0.81 pm/V and the ions +1.99. The ions' largest parts come from the vibrations at 258 cm⁻¹ (+1.26 pm/V, with its kinetic energy 78% on S and 20% on In), 96 cm⁻¹ (+1.03 pm/V, with 76% on Ag and 15% on In) and 229 cm⁻¹ (−0.30 pm/V, with 74% on As and 17% on In).", "The electrons' refractive index n at low frequency is 3.091 for light polarised across c and 2.909 along it. A field E changes the refractive index n by −n³rE/2.", "The product n³r reaches 34.8 pm/V, for about the same light and field as r.", "The ratio of n³r to the clamped permittivity along the field reaches 3.20 pm/V, for about the same light and field as r."]}, "run_times": {"this_property": ["r²SCAN DFPT Raman tensors and χ⁽²⁾ with their ground state (6 atoms, 64 k-points, 512-point k-mesh for the density and further k-points of its own for the field's response): 9.7 min on 16 vCPUs (AMD EPYC).", "r²SCAN+rVV10 finite-difference Γ-point phonons with their ground state (6 atoms, 243 k-points): 47 s on 16 vCPUs (AMD EPYC).", "r²SCAN DFPT permittivity and Born charges with their ground state (6 atoms, 243 k-points, 1,125-point k-mesh for the density and further k-points of its own for the field's response): 31 s on 16 vCPUs (AMD EPYC).", "Together these used 2.9 vCPU-hours."]}}